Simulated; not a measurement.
{"formula": "YNi2Ge", "space_group": "P6_3/mmc", "property": "electric field gradients and quadrupole couplings", "method": {"name": "r²SCAN", "program": "our DFT code", "known_error": "In our tests on 74 crystals, 83 quadrupole couplings of various elements lay typically 10% from the measured ones, and within 25% four times in five, though small ones can be far off."}, "notes": ["The gradients are for atoms at rest. Vzz is the tensor's principal value of largest size. A coupling is the size of eQVzz/h, for the isotope's tabulated quadrupole moment Q (Stone, IAEA, INDC(NDS)-0833, 2021).", "The gradient at Ni is less sure than the known error says. In our repeats of gradients over 0.3 × 10²¹ V/m² that passed our other checks, our DFT code's and VASP's sizes differed by over a quarter at 17 of 48 sites of Ni and 12 of 44 of Ir, against 4% of all others."], "caution": "Some of these results are doubtful; see the notes after them.", "values": {"sites": {"Y": {"Vzz_1e21_V_per_m2": -5.6, "asymmetry": 0.0}, "Ni": {"Vzz_1e21_V_per_m2": 1.56, "asymmetry": 0.0, "isotope": "61Ni", "quadrupole_coupling_size_MHz": 6.13, "highest_NQR_line_MHz": 3.06}, "Ge": {"Vzz_1e21_V_per_m2": 9.37, "asymmetry": 0.0, "Vzz_axis": "along c", "isotope": "73Ge", "quadrupole_coupling_size_MHz": 44.4, "highest_NQR_line_MHz": 7.4}}}, "structure": {"cell": {"a": 4.057, "c": 9.089}, "sites": [["Y", "2c", "1/3", "2/3", 0.25], ["Ni", "4f", "1/3", "2/3", 0.559], ["Ge", "2a", 0, 0, 0]], "relaxed_in": "r²SCAN", "starting_structure": "a calculated one from the Alexandria database"}, "ground_state": {"method": "r²SCAN", "program": "our DFT code", "energy_above_hull_meV_per_atom": 54, "magnetic_order": "none"}, "notes_on_the_results": {"notes": ["By Löwdin's projections, Ge's p orbital along the axis of Vzz holds 1.10 electrons, and the two across it 1.15 each on average. These counts move charge from anions to cations, so they compare only between sites with like neighbours, and to about 0.03 electron. In our tests an imbalance of under 0.2 electron followed the gradient poorly.", "At Y and Ni, a coarser mesh of k-points may change the gradient by up to a quarter, or by 0.04 × 10²¹ V/m² where it is small.", "The remaining notes are on the crystal's structure and ground state.", "Another structure of this formula, one built by analogy with a form of YPd₂Ge, in space group Pnma, lies 15 meV per atom below the crystal."]}, "run_times": {"this_property": ["Our DFT code, r²SCAN single point with electric field gradients (8 atoms, 3,600 k-points): 20 s on 16 vCPUs (Intel Xeon).", "Our DFT code, r²SCAN single point with electric field gradients (8 atoms, 1,792 k-points): 36 s on 4 vCPUs (Intel Xeon).", "Our DFT code, r²SCAN single point (8 atoms, 864 k-points): 33 s on 4 vCPUs (Intel Xeon).", "Together these used 9.9 vCPU-minutes."]}}